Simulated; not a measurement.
{"formula": "V2AlC", "space_group": "P6_3/mmc", "property": "pair of antisites", "of": {"defect": "Al and V on each other's sites", "charge": 0}, "method": {"name": "r²SCAN supercell, relaxed in a fixed cell", "program": "dft", "known_error": "It wasn't checked against measurement; in seven tests a larger cell changed it by up to 0.34 eV, and may change it by more where the two atoms aren't neighbours or leave their sites."}, "notes": ["Two nearby atoms of unlike elements, from among Al and V, were exchanged in a supercell of 96 atoms that repeats every 10.0 Å, and all atoms were relaxed in the fixed cell."], "structure": {"cell": {"a": 2.885, "c": 13.117}, "sites": [["V", "4f", "1/3", "2/3", 0.5856], ["Al", "2c", "1/3", "2/3", 0.25], ["C", "2a", 0, 0, 0]], "relaxed_in": "r²SCAN", "starting_structure": "a calculated one from the Materials Project"}, "values": {"energy_to_exchange_two_nearby_atoms_eV": 2.26}, "ground_state": {"method": "r²SCAN", "program": "dft", "energy_above_hull_meV_per_atom": 0, "magnetic_order": "none"}, "notes_on_the_results": {"notes": ["The pair is Al–V (2.72 Å), whose exchange takes 2.26 eV.", "The mean distance to the atoms that were nearest to each site goes from 2.80 to 2.78 Å with V on Al's site and from 2.01 to 2.08 Å with Al on V's site.", "A learned potential (PET-OMat) gave DFT its first guess, and found no other low minimum by pushing the atoms around this pair, leaving aside any in which it goes back."]}, "run_times": {"this_property": ["The learned potential PET-OMat, relaxations of a supercell with an antisite pair (96 atoms, 1 defect position): 26 s on 16 vCPUs (Intel Xeon).", "r²SCAN relaxation in a fixed cell, 2 runs (96 atoms, 18 k-points): 5.1 min (4 steps) and 12 min (5 steps) on 16 vCPUs (AMD EPYC).", "r²SCAN single point, 2 runs (96 atoms): 16 min (18 k-points, spin-polarised) and 26 min (180 k-points) on 16 vCPUs.", "r²SCAN single point, 2 runs (8 atoms): 2 s (216 k-points) and 5 s (2,160 k-points) on 4 vCPUs (AMD EPYC).", "Together these used 16 vCPU-hours.", "Its runs, timed or not, include those on the perfect crystal."]}}